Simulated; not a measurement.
{"formula": "Zn3(BO3)(PO4)", "space_group": "Cm", "property": "electronic permittivity and Born charges", "method": {"name": "HSE06 perturbation theory, with the ions held, on the structure from r²SCAN", "program": "dft", "known_error": "In our tests of HSE06 on 19 crystals without moments, the electronic permittivity was typically 2% from the measured one, and at worst 35% too low."}, "notes": ["The indices and the reflectance, at normal incidence, hold well below the gap and above the vibrations, and the polarisability is by Clausius and Mossotti's relation. A single permittivity is a mean over directions, and the single index and the reflectance follow from the mean electronic permittivity. The principal indices are listed lowest first, and the birefringence is their spread.", "Tensors have x along a and y in the plane of a and b, and a Born tensor is that of the atom at its site's listed position, with a row for each direction of the field. An element's sites are numbered in the structure's order.", "The structure's stability wasn't tested in HSE06.", "The remaining notes are on the crystal's structure and ground state.", "The gap in r²SCAN is typically 20 to 30% too narrow, by our tests."], "values": {"electronic_permittivity": 2.94, "refractive_index": 1.72, "principal_refractive_indices": [1.702, 1.719, 1.724], "birefringence": 0.021, "reflectance_below_the_gap": 0.069, "electronic_polarisability_Å3_per_formula_unit": 12.3, "electronic_permittivity_tensor": [[2.97, 0, 0], [0, 2.9, 0], [0, 0, 2.96]], "born_charges_e": [{"site": "Zn1", "mean": 2.32, "tensor": [[2.19, -0.12, -0.07], [-0.11, 2.51, -0.12], [-0.31, -0.08, 2.27]]}, {"site": "Zn2", "mean": 2.38, "tensor": [[2.45, -0.02, 0.11], [-0.03, 2.36, -0.06], [0.07, 0.13, 2.33]]}, {"site": "Zn3", "mean": 2.26, "tensor": [[2.23, 0.07, -0.01], [-0.16, 2.42, 0.02], [0.07, 0.05, 2.14]]}, {"site": "B", "mean": 2.15, "tensor": [[2.95, 0.04, -0.02], [-0.01, 0.6, 0.07], [-0.05, 0.17, 2.89]]}, {"site": "P1", "mean": 3.64, "tensor": [[3.55, 0, -0.45], [0, 3.76, 0], [0.42, 0, 3.62]]}, {"site": "P2", "mean": 3.59, "tensor": [[3.41, 0, 0.05], [0, 3.7, 0], [0.1, 0, 3.66]]}, {"site": "O1", "mean": -1.79, "tensor": [[-1.16, 0, -0.21], [0, -1.5, 0], [-0.3, 0, -2.71]]}, {"site": "O2", "mean": -1.76, "tensor": [[-2.22, 0, 0.83], [0, -1.43, 0], [0.67, 0, -1.62]]}, {"site": "O3", "mean": -1.78, "tensor": [[-1.05, 0, 0.02], [0, -1.7, 0], [0.03, 0, -2.61]]}, {"site": "O4", "mean": -1.78, "tensor": [[-2.3, 0, -0.76], [0, -1.54, 0], [-0.71, 0, -1.49]]}, {"site": "O5", "mean": -1.81, "tensor": [[-1.68, -0.46, 0.4], [-0.41, -2.34, 0.36], [0.39, 0.35, -1.4]]}, {"site": "O6", "mean": -1.82, "tensor": [[-2.62, -0.08, -0.1], [0.03, -1.14, 0.13], [-0.09, 0.07, -1.71]]}, {"site": "O7", "mean": -1.84, "tensor": [[-1.82, -0.58, -0.27], [-0.48, -2.43, -0.13], [-0.43, -0.2, -1.26]]}, {"site": "O8", "mean": -1.86, "tensor": [[-2.01, -0.07, 0.49], [-0.02, -1.29, -0.11], [0.53, -0.14, -2.28]]}, {"site": "O9", "mean": -1.85, "tensor": [[-1.82, 0.14, -0.27], [0.1, -1.34, -0.1], [-0.28, -0.07, -2.39]]}]}, "structure": {"cell": {"a": 9.727, "b": 12.738, "c": 4.891, "beta": 119.86}, "sites": [["Zn", "4b", 0, 0.1089, 0], ["Zn", "4b", 0.02, 0.363, 0.9976], ["Zn", "4b", 0.1911, 0.2493, 0.6926], ["B", "4b", 0.3603, 0.287, 0.3623], ["P", "2a", 0.1953, 0, 0.6937], ["P", "2a", 0.6498, 0, 0.6013], ["O", "2a", 0.0482, 0, 0.3604], ["O", "2a", 0.1471, 0, 0.95], ["O", "2a", 0.5678, 0, 0.2373], ["O", "2a", 0.8303, 0, 0.7387], ["O", "4b", 0.0996, 0.4003, 0.7034], ["O", "4b", 0.2087, 0.2825, 0.3156], ["O", "4b", 0.2918, 0.1005, 0.7286], ["O", "4b", 0.3864, 0.2798, 0.1091], ["O", "4b", 0.4886, 0.294, 0.6638]], "relaxed_in": "r²SCAN", "starting_structure": "a measured one from the Crystallography Open Database"}, "ground_state": {"method": "r²SCAN", "program": "dft", "energy_above_hull_meV_per_atom": 5, "magnetic_order": "none"}, "run_times": {"this_property": ["HSE06 single point (24 atoms, 12 k-points): 20 s on 16 vCPUs (AMD EPYC).", "HSE06 DFPT permittivity and Born charges with their ground state (24 atoms, 12 k-points): 3.8 min on 16 vCPUs (AMD EPYC).", "Together these used 65 vCPU-minutes."]}}